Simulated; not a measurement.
{"formula": "Sr2Pt8As", "space_group": "Amm2", "property": "optical response and colour of a metal", "method": {"name": "r²SCAN", "program": "dft", "known_error": "In our tests on 21 metals, its reflectance near 633 nm missed the measured one by 4 percentage points in the median, but by 19 to 28 in copper, TiN and AuAl₂, and in an earlier test by 38 in VN."}, "notes": ["The spectrum is that of independent particles, without local fields or spin–orbit coupling. The free electrons' damping isn't calculated, but taken as 0.1 eV. The transitions between bands are smeared by 0.1 eV, and their lifetimes, which would smooth peaks and dips, are left out.", "A reflectance is a flat surface's at normal incidence, and the colour is that of its mirror reflection in daylight. They and ε are means over polarisations. The film is free-standing and has that mean ε, and the sunlight is AM1.5G. The sphere is far smaller than the wavelength, and a value for a range is a mean over photon energy.", "The lowest plasmon is taken as the first energy at which ε₁ rises through zero with an ε₂ under 2, or under 5 if that zero is sharp. The strongest peak of energy loss can lie far higher. Over 8 eV ε₁ often grazes zero, so the plasmon can be many eV wide, and another zero could have counted. Its energy hasn't been tested against measurement."], "structure": {"cell": {"a": 4.26, "b": 17.853, "c": 5.51}, "sites": [["Sr", "4d", 0, 0.1224, 0], ["Pt", "2a", 0, 0, 0.4949], ["Pt", "2b", 0.5, 0, 0.1546], ["Pt", "4d", 0, 0.2021, 0.4989], ["Pt", "4e", 0.5, 0.1133, 0.4972], ["Pt", "4e", 0.5, 0.249, 0.2455], ["As", "2b", 0.5, 0, 0.7333]], "relaxed_in": "r²SCAN", "starting_structure": "a calculated one, made by putting other elements into a structure from the Materials Project or the Crystallography Open Database and relaxing it with the learned potential PET-OMat"}, "values": {"unscreened_plasma_energy_of_free_electrons_eV": 3.53, "least_unscreened_plasma_energy_over_polarisations_eV": 2.74, "polarisation_of_plasmon_and_onset": "along a", "lowest_plasmon_eV": 12.52, "interband_onset_eV": null, "reflectance_percent": {"450 nm": 55, "550 nm": 60, "633 nm": 63, "650 nm": 63}, "permittivity_at_633_nm": {"ε1": -8.1, "ε2": 24}, "interband_ε2": {"0.5 eV": 79, "0.75 eV": 53, "1 eV": 46, "1.25 eV": 33, "1.5 eV": 30, "2 eV": 22, "3 eV": 12, "5 eV": 5.5}, "plasmonic_quality_−ε1/ε2_at_633_nm": 0.34, "colour_CIELAB": {"L*": 82, "a*": 1, "b*": 5, "C*": 6}, "sunlight_absorbed_by_an_opaque_piece_percent": 37, "daylight_through_a_10_nm_film_percent": 24, "width_of_hyperbolic_range_eV": 0.0, "absorption_of_a_small_sphere_in_water_um2_per_um3": {"400 to 700 nm": 17, "700 to 1350 nm": 4.4}, "mean_interband_ε2_from_800_to_2500_nm": 45}, "ground_state": {"method": "r²SCAN", "program": "dft", "energy_above_hull_meV_per_atom": 0, "magnetic_order": "none"}, "notes_on_the_results": {"notes": ["The free electrons' plasma energy is 3.53 eV (4.4 along a, 2.7 along b and 3.2 along c). The plasmon is given for light polarised along a, where the crystal conducts best. That polarisation's ε₁ first rises through zero at 6.15 eV, but with an ε₂ of 3.3 that is too damped to count as a plasmon. With such a loss a zero counts only if its width is under a fifth of its energy, and this one's width is 2.93 eV. The lowest zero that is sharp, or has little loss, is the plasmon at 12.52 eV.", "For light polarised along a, the ε₂ of the transitions between bands is already over 1 at 0.3 eV, the lowest energy that is looked at, so no onset is given. A clear window, in which it stays under 1 just above the plasmon, is looked for only where the plasmon lies under 5 eV.", "At 633 nm, depending on the polarisation, it reflects 66% along a, 61% along b and 63% along c, a contrast of 6 points by the unrounded values.", "The absorption of a small sphere of it in water has no strong, clear peak between 0.5 and 5 eV, but rises to 83 μm² per μm³ by 5 eV. The sphere's plasmon needs ε₁ near −3.5 and a small ε₂.", "From 5.76 eV to 6.27 eV, ε₁ is negative for one polarisation and positive for another, and that is the widest of several such stretches. But to count as hyperbolic it has to be larger in size than ε₂ in both, and no such range is 0.05 eV wide. Within that stretch it comes nearest at 6.15 eV, where ε is −0.01 + 3.3i along a, −0.34 + 4.3i along b and 0.36 + 4.5i along c."]}, "run_times": {"this_property": ["r²SCAN single point with independent-particle optics (11 atoms, 270 k-points, 135-point k-mesh for the optics, 202 bands, k·p interpolation between the k-points): 2.5 min on 4 vCPUs (AMD EPYC)."]}}